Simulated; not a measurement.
{"formula": "Ba2P6O17", "space_group": "P2_1", "property": "electric field gradients and quadrupole couplings", "method": {"name": "r²SCAN", "program": "dft", "known_error": "In our tests on 74 crystals, 83 quadrupole couplings of various elements lay typically 10% from the measured ones, and within 25% four times in five, though small ones can be far off."}, "notes": ["The gradients are for atoms at rest. Vzz is the tensor's principal value of largest size. A coupling is the size of eQVzz/h, for the isotope's tabulated quadrupole moment Q (Stone, IAEA, INDC(NDS)-0833, 2021). A site's number counts its element's sites in the structure's order.", "The remaining notes are on the crystal's structure and ground state.", "The gap in r²SCAN is typically 20 to 30% too narrow, by our tests."], "caution": "Some of these results are doubtful; see the notes after them.", "values": {"sites": {"Ba1": {"Vzz_1e21_V_per_m2": 4.0, "asymmetry": 0.72, "isotope": "137Ba", "quadrupole_coupling_size_MHz": 22.8, "highest_NQR_line_MHz": 12.4}, "Ba2": {"Vzz_1e21_V_per_m2": -7.67, "asymmetry": 0.85, "isotope": "137Ba", "quadrupole_coupling_size_MHz": 43.8, "highest_NQR_line_MHz": 24.4}, "P1": {"Vzz_1e21_V_per_m2": -9.96, "asymmetry": 0.37}, "P2": {"Vzz_1e21_V_per_m2": -8.65, "asymmetry": 0.69}, "P3": {"Vzz_1e21_V_per_m2": -6.45, "asymmetry": 0.13}, "P4": {"Vzz_1e21_V_per_m2": -9.98, "asymmetry": 0.51}, "P5": {"Vzz_1e21_V_per_m2": -10.1, "asymmetry": 0.52}, "P6": {"Vzz_1e21_V_per_m2": -6.32, "asymmetry": 0.15}, "O1": {"Vzz_1e21_V_per_m2": 14.0, "asymmetry": 0.22, "Vzz_axis": "at 21° to its shortest bond (to P)", "isotope": "17O", "quadrupole_coupling_size_MHz": 8.67, "highest_NQR_line_MHz": 2.58}, "O2": {"Vzz_1e21_V_per_m2": 7.72, "asymmetry": 0.19, "Vzz_axis": "towards a neighbouring P", "isotope": "17O", "quadrupole_coupling_size_MHz": 4.78, "highest_NQR_line_MHz": 1.42}, "O3": {"Vzz_1e21_V_per_m2": 7.92, "asymmetry": 0.13, "Vzz_axis": "towards a neighbouring P", "isotope": "17O", "quadrupole_coupling_size_MHz": 4.91, "highest_NQR_line_MHz": 1.47}, "O4": {"Vzz_1e21_V_per_m2": 7.69, "asymmetry": 0.13, "Vzz_axis": "towards a neighbouring P", "isotope": "17O", "quadrupole_coupling_size_MHz": 4.76, "highest_NQR_line_MHz": 1.42}, "O5": {"Vzz_1e21_V_per_m2": 8.18, "asymmetry": 0.1, "Vzz_axis": "towards a neighbouring P", "isotope": "17O", "quadrupole_coupling_size_MHz": 5.06, "highest_NQR_line_MHz": 1.52}, "O6": {"Vzz_1e21_V_per_m2": 8.17, "asymmetry": 0.3, "Vzz_axis": "towards a neighbouring P", "isotope": "17O", "quadrupole_coupling_size_MHz": 5.06, "highest_NQR_line_MHz": 1.49}, "O7": {"Vzz_1e21_V_per_m2": 8.08, "asymmetry": 0.18, "Vzz_axis": "towards a neighbouring P", "isotope": "17O", "quadrupole_coupling_size_MHz": 5.0, "highest_NQR_line_MHz": 1.49}, "O8": {"Vzz_1e21_V_per_m2": 14.4, "asymmetry": 0.34, "Vzz_axis": "at 18° to its shortest bond (to P)", "isotope": "17O", "quadrupole_coupling_size_MHz": 8.9, "highest_NQR_line_MHz": 2.61}, "O9": {"Vzz_1e21_V_per_m2": 15.1, "asymmetry": 0.17, "Vzz_axis": "at 15° to its shortest bond (to P)", "isotope": "17O", "quadrupole_coupling_size_MHz": 9.35, "highest_NQR_line_MHz": 2.79}, "O10": {"Vzz_1e21_V_per_m2": 12.9, "asymmetry": 0.57, "Vzz_axis": "along b", "isotope": "17O", "quadrupole_coupling_size_MHz": 7.97, "highest_NQR_line_MHz": 2.26}, "O11": {"Vzz_1e21_V_per_m2": 8.12, "asymmetry": 0.16, "Vzz_axis": "towards a neighbouring P", "isotope": "17O", "quadrupole_coupling_size_MHz": 5.03, "highest_NQR_line_MHz": 1.5}, "O12": {"Vzz_1e21_V_per_m2": 13.5, "asymmetry": 0.51, "Vzz_axis": "at 24° to its shortest bond (to P)", "isotope": "17O", "quadrupole_coupling_size_MHz": 8.35, "highest_NQR_line_MHz": 2.4}, "O13": {"Vzz_1e21_V_per_m2": 7.77, "asymmetry": 0.13, "Vzz_axis": "towards a neighbouring P", "isotope": "17O", "quadrupole_coupling_size_MHz": 4.81, "highest_NQR_line_MHz": 1.44}, "O14": {"Vzz_1e21_V_per_m2": 7.88, "asymmetry": 0.14, "Vzz_axis": "towards a neighbouring P", "isotope": "17O", "quadrupole_coupling_size_MHz": 4.87, "highest_NQR_line_MHz": 1.46}, "O15": {"Vzz_1e21_V_per_m2": 14.1, "asymmetry": 0.23, "Vzz_axis": "at 19° to its shortest bond (to P)", "isotope": "17O", "quadrupole_coupling_size_MHz": 8.72, "highest_NQR_line_MHz": 2.59}, "O16": {"Vzz_1e21_V_per_m2": 14.8, "asymmetry": 0.27, "Vzz_axis": "at 18° to its shortest bond (to P)", "isotope": "17O", "quadrupole_coupling_size_MHz": 9.16, "highest_NQR_line_MHz": 2.71}, "O17": {"Vzz_1e21_V_per_m2": 7.99, "asymmetry": 0.17, "Vzz_axis": "towards a neighbouring P", "isotope": "17O", "quadrupole_coupling_size_MHz": 4.95, "highest_NQR_line_MHz": 1.48}}}, "structure": {"cell": {"a": 7.388, "b": 13.424, "c": 7.46, "beta": 105.64}, "sites": [["Ba", "2a", 0.1148, 0, 0.2639], ["Ba", "2a", 0.163, 0.2163, 0.7048], ["P", "2a", 0.009, 0.7818, 0.8253], ["P", "2a", 0.0643, 0.4972, 0.2775], ["P", "2a", 0.3864, 0.6918, 0.8448], ["P", "2a", 0.3905, 0.4778, 0.8564], ["P", "2a", 0.3994, 0.7827, 0.4983], ["P", "2a", 0.4789, 0.4688, 0.2765], ["O", "2a", 0.0383, 0.3805, 0.3032], ["O", "2a", 0.0188, 0.2998, 0.9891], ["O", "2a", 0.0595, 0.5474, 0.4532], ["O", "2a", 0.0618, 0.0365, 0.8984], ["O", "2a", 0.0813, 0.1991, 0.2996], ["O", "2a", 0.2039, 0.821, 0.4327], ["O", "2a", 0.2272, 0.4104, 0.7952], ["O", "2a", 0.2374, 0.7727, 0.8556], ["O", "2a", 0.2759, 0.5082, 0.2533], ["O", "2a", 0.2939, 0.5879, 0.8676], ["O", "2a", 0.3691, 0.0316, 0.6132], ["O", "2a", 0.3971, 0.6903, 0.6374], ["O", "2a", 0.4319, 0.2077, 0.0205], ["O", "2a", 0.4638, 0.9859, 0.2433], ["O", "2a", 0.4726, 0.3598, 0.3478], ["O", "2a", 0.4964, 0.4574, 0.0725], ["O", "2a", 0.4905, 0.2532, 0.6297]], "relaxed_in": "r²SCAN", "starting_structure": "a calculated one from the Materials Project"}, "ground_state": {"method": "r²SCAN", "program": "dft", "energy_above_hull_meV_per_atom": 0, "magnetic_order": "none"}, "notes_on_the_results": {"notes": ["By Löwdin's projections, O16's p orbital along the axis of Vzz holds 1.47 electrons, and the two across it 1.82 each on average; O8's p orbital along the axis of Vzz holds 1.47 electrons, and the two across it 1.81 each on average; O9's p orbital along the axis of Vzz holds 1.48 electrons, and the two across it 1.83 each on average. These counts move charge from anions to cations, so they compare only between sites with like neighbours, and to about 0.03 electron. In our tests such counts followed large changes of a gradient, but not always those of about 10%.", "Where the asymmetry is near 1, Vzz's sign and axis say little.", "The remaining notes are on the crystal's structure and ground state.", "Learned potentials relaxed some other structures of this formula and put them higher, and DFT didn't calculate them, so one may still be lower."]}, "run_times": {"this_property": ["r²SCAN single point with electric field gradients (50 atoms, 60 k-points): 41 s on 16 vCPUs (AMD EPYC).", "r²SCAN single point (50 atoms, 60 k-points): 70 s on 16 vCPUs (AMD EPYC).", "Together these used 30 vCPU-minutes."]}}